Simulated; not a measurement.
{"series": "A free film of rock salt (Fm-3m) MgO with (110) faces, 10 layers of cations thick, bare", "what_changes": "the strain", "about": "These values are gathered from the members' own records, and the series may have further members that aren't given here. A pair of members is compared in the methods that have both. The methods disagree on it if two put it in opposite orders, each by more than any stated margin, and it's otherwise too close to tell if one is within that margin. Signs are counted likewise. A percentage is null where the mean size is within the margin. Agreement between methods doesn't show that they're right.", "quantities": [{"quantity": "the mean surface energy of its two faces, in J/m²", "methods_and_checks": ["Single points, in VASP unless another code is named, on r²SCAN+rVV10 structures that the learned potential PET-MAD searched, at 0 K with static nuclei. One-shot HSE06 is HSE06's energy and levels on r²SCAN+rVV10's orbitals, without self-consistency. r²SCAN+rVV10's bare surface energies, as means over Wulff shapes, against 17 measured on oxides, nearly all by calorimetry on powders: 28% off on average (our mark is 25%), and 7 are too large in size; the changes between them are 79% off (mark 50%), and 37 of 49 go the right way. This missed our marks. The measurements disagree too: monoclinic ZrO2 has 3.45 J/m² by its heat of solution (Radha et al., 2009), and 1.93 by that of adsorbing water (Drazin and Castro, 2015). r²SCAN+rVV10's shifts of the outer atoms, against 18 from diffraction on TiO2, Al2O3, MgO and ZnO: 64% off on average (our mark is 40%), and 12 are too large in size; 16 of 18 have the right sign. This missed our marks. A search with twice the effort, from another seed, found a lower form, by over 0.02 J/m², in 0 of 40 bare films that keep their phase. The largest gain was 0.00 J/m², or 0% of their mean surface energy. The records give the forms so found, but a film with no such start may have missed as much."], "members": [{"member": "at -2% biaxial strain", "r²SCAN+rVV10": 2.759, "r²SCAN": 2.567, "PBEsol": 2.404, "LDA": 2.602, "one-shot HSE06": 2.453, "HSE06": 2.447}, {"member": "at its crystal's own lattice", "r²SCAN+rVV10": 2.704, "r²SCAN": 2.518, "PBEsol": 2.365, "LDA": 2.55, "one-shot HSE06": 2.41, "PBEsol in Quantum ESPRESSO": 2.343}, {"member": "at +2% biaxial strain", "r²SCAN+rVV10": 2.631, "r²SCAN": 2.454, "PBEsol": 2.312, "LDA": 2.478, "one-shot HSE06": 2.35}, {"member": "with its lattice free", "r²SCAN+rVV10": 2.531, "r²SCAN": 2.345, "PBEsol": 2.211, "LDA": 2.374, "one-shot HSE06": 2.229}], "agreement": {"margin": 0.02, "all methods": {"on_each_member's_sign": {"agree": 4, "disagree": 0}, "on_each_pair's_order": {"agree": 6, "disagree": 0}}, "r²SCAN against r²SCAN+rVV10": {"on_each_member's_sign": {"agree": 4, "disagree": 0}, "on_each_pair's_order": {"agree": 6, "disagree": 0}, "mean_difference": -0.185, "mean_absolute_difference_as_percent_of_the_mean_size": 7.0, "mean_absolute_difference_in_changes_between_members_as_percent_of_their_mean_size": 5.9}, "PBEsol against r²SCAN+rVV10": {"on_each_member's_sign": {"agree": 4, "disagree": 0}, "on_each_pair's_order": {"agree": 6, "disagree": 0}, "mean_difference": -0.333, "mean_absolute_difference_as_percent_of_the_mean_size": 12.5, "mean_absolute_difference_in_changes_between_members_as_percent_of_their_mean_size": 16.8}, "LDA against r²SCAN+rVV10": {"on_each_member's_sign": {"agree": 4, "disagree": 0}, "on_each_pair's_order": {"agree": 6, "disagree": 0}, "mean_difference": -0.155, "mean_absolute_difference_as_percent_of_the_mean_size": 5.8, "mean_absolute_difference_in_changes_between_members_as_percent_of_their_mean_size": 2.0}, "one-shot HSE06 against r²SCAN+rVV10": {"on_each_member's_sign": {"agree": 4, "disagree": 0}, "on_each_pair's_order": {"agree": 6, "disagree": 0}, "mean_difference": -0.296, "mean_absolute_difference_as_percent_of_the_mean_size": 11.1, "mean_absolute_difference_in_changes_between_members_as_percent_of_their_mean_size": 11.0}}}, {"quantity": "the film's energy over the compound's usual crystal, in meV per cation", "methods_and_checks": ["Single points, in VASP unless another code is named, on r²SCAN+rVV10 structures that the learned potential PET-MAD searched, at 0 K with static nuclei. One-shot HSE06 is HSE06's energy and levels on r²SCAN+rVV10's orbitals, without self-consistency. r²SCAN+rVV10's bare surface energies, as means over Wulff shapes, against 17 measured on oxides, nearly all by calorimetry on powders: 28% off on average (our mark is 25%), and 7 are too large in size; the changes between them are 79% off (mark 50%), and 37 of 49 go the right way. This missed our marks. The measurements disagree too: monoclinic ZrO2 has 3.45 J/m² by its heat of solution (Radha et al., 2009), and 1.93 by that of adsorbing water (Drazin and Castro, 2015). r²SCAN+rVV10's shifts of the outer atoms, against 18 from diffraction on TiO2, Al2O3, MgO and ZnO: 64% off on average (our mark is 40%), and 12 are too large in size; 16 of 18 have the right sign. This missed our marks. A search with twice the effort, from another seed, found a lower form, by over 0.02 J/m², in 0 of 40 bare films that keep their phase. The largest gain was 0.00 J/m², or 0% of their mean surface energy. The records give the forms so found, but a film with no such start may have missed as much."], "members": [{"member": "at -2% biaxial strain", "r²SCAN+rVV10": 430.0, "r²SCAN": 405.1, "PBEsol": 386.6, "LDA": 394.3, "one-shot HSE06": 390.0, "HSE06": 388.9}, {"member": "at its crystal's own lattice", "r²SCAN+rVV10": 418.4, "r²SCAN": 389.7, "PBEsol": 365.9, "LDA": 394.6, "one-shot HSE06": 372.9}, {"member": "at +2% biaxial strain", "r²SCAN+rVV10": 442.0, "r²SCAN": 409.7, "PBEsol": 379.3, "LDA": 427.6, "one-shot HSE06": 391.0}, {"member": "with its lattice free", "r²SCAN+rVV10": 391.6, "r²SCAN": 362.8, "PBEsol": 342.1, "LDA": 367.4, "one-shot HSE06": 344.9}], "agreement": {"margin": 3.0, "all methods": {"on_each_member's_sign": {"agree": 4, "disagree": 0}, "on_each_pair's_order": {"agree": 4, "disagree": 1, "too_close_to_tell": 1}}, "r²SCAN against r²SCAN+rVV10": {"on_each_member's_sign": {"agree": 4, "disagree": 0}, "on_each_pair's_order": {"agree": 6, "disagree": 0}, "mean_difference": -28.7, "mean_absolute_difference_as_percent_of_the_mean_size": 6.8, "mean_absolute_difference_in_changes_between_members_as_percent_of_their_mean_size": 13.7}, "PBEsol against r²SCAN+rVV10": {"on_each_member's_sign": {"agree": 4, "disagree": 0}, "on_each_pair's_order": {"agree": 5, "disagree": 1}, "mean_difference": -52.0, "mean_absolute_difference_as_percent_of_the_mean_size": 12.4, "mean_absolute_difference_in_changes_between_members_as_percent_of_their_mean_size": 37.4}, "LDA against r²SCAN+rVV10": {"on_each_member's_sign": {"agree": 4, "disagree": 0}, "on_each_pair's_order": {"agree": 5, "disagree": 0, "too_close_to_tell": 1}, "mean_difference": -24.5, "mean_absolute_difference_as_percent_of_the_mean_size": 5.8, "mean_absolute_difference_in_changes_between_members_as_percent_of_their_mean_size": 39.5}, "one-shot HSE06 against r²SCAN+rVV10": {"on_each_member's_sign": {"agree": 4, "disagree": 0}, "on_each_pair's_order": {"agree": 5, "disagree": 0, "too_close_to_tell": 1}, "mean_difference": -45.8, "mean_absolute_difference_as_percent_of_the_mean_size": 10.9, "mean_absolute_difference_in_changes_between_members_as_percent_of_their_mean_size": 21.0}}}, {"quantity": "the film's gap, in eV", "methods_and_checks": ["Single points, in VASP unless another code is named, on r²SCAN+rVV10 structures that the learned potential PET-MAD searched, at 0 K with static nuclei. One-shot HSE06 is HSE06's energy and levels on r²SCAN+rVV10's orbitals, without self-consistency. The crystals' ionisation energies in HSE06, one-shot or self-consistent, against 9 from photoemission on oxides and GaN: 7% off on average (our mark is 10%), and 3 are too large in size; the changes between them are 71% off (mark 50%), and 24 of 27 go the right way. This missed our marks. A search with twice the effort, from another seed, found a lower form, by over 0.02 J/m², in 0 of 40 bare films that keep their phase. The largest gain was 0.00 J/m², or 0% of their mean surface energy. The records give the forms so found, but a film with no such start may have missed as much. One-shot gaps are wider than self-consistent ones by 10% in TiO2, 32% in CeO2, and within 5% of them in our other compounds that had both."], "members": [{"member": "at -2% biaxial strain", "r²SCAN+rVV10": 2.63, "one-shot HSE06": 3.56, "HSE06": 3.51}, {"member": "at its crystal's own lattice", "r²SCAN+rVV10": 2.66, "one-shot HSE06": 3.59}, {"member": "at +2% biaxial strain", "r²SCAN+rVV10": 2.69, "one-shot HSE06": 3.61}, {"member": "with its lattice free", "r²SCAN+rVV10": 3.1, "one-shot HSE06": 4.04}], "agreement": {"margin": 0.05, "all methods": {"on_each_member's_sign": {"agree": 4, "disagree": 0}, "on_each_pair's_order": {"agree": 3, "disagree": 0, "too_close_to_tell": 3}}, "one-shot HSE06 against r²SCAN+rVV10": {"on_each_member's_sign": {"agree": 4, "disagree": 0}, "on_each_pair's_order": {"agree": 3, "disagree": 0, "too_close_to_tell": 3}, "mean_difference": 0.93, "mean_absolute_difference_as_percent_of_the_mean_size": 33.6, "mean_absolute_difference_in_changes_between_members_as_percent_of_their_mean_size": 4.2}}}, {"quantity": "the crystal's ionisation energy through the film's faces, as their mean, in eV", "methods_and_checks": ["Single points, in VASP unless another code is named, on r²SCAN+rVV10 structures that the learned potential PET-MAD searched, at 0 K with static nuclei. One-shot HSE06 is HSE06's energy and levels on r²SCAN+rVV10's orbitals, without self-consistency. The crystals' ionisation energies in HSE06, one-shot or self-consistent, against 9 from photoemission on oxides and GaN: 7% off on average (our mark is 10%), and 3 are too large in size; the changes between them are 71% off (mark 50%), and 24 of 27 go the right way. This missed our marks. A search with twice the effort, from another seed, found a lower form, by over 0.02 J/m², in 0 of 40 bare films that keep their phase. The largest gain was 0.00 J/m², or 0% of their mean surface energy. The records give the forms so found, but a film with no such start may have missed as much. One-shot gaps are wider than self-consistent ones by 10% in TiO2, 32% in CeO2, and within 5% of them in our other compounds that had both."], "members": [{"member": "at -2% biaxial strain", "r²SCAN+rVV10": 5.66, "one-shot HSE06": 6.44, "HSE06": 6.22}, {"member": "at its crystal's own lattice", "r²SCAN+rVV10": 5.81, "one-shot HSE06": 6.59}, {"member": "at +2% biaxial strain", "r²SCAN+rVV10": 5.73, "one-shot HSE06": 6.51}, {"member": "with its lattice free", "r²SCAN+rVV10": 5.79, "one-shot HSE06": 6.57}], "agreement": {"margin": 0.05, "all methods": {"on_each_member's_sign": {"agree": 4, "disagree": 0}, "on_each_pair's_order": {"agree": 5, "disagree": 0, "too_close_to_tell": 1}}, "one-shot HSE06 against r²SCAN+rVV10": {"on_each_member's_sign": {"agree": 4, "disagree": 0}, "on_each_pair's_order": {"agree": 5, "disagree": 0, "too_close_to_tell": 1}, "mean_difference": 0.78, "mean_absolute_difference_as_percent_of_the_mean_size": 13.6, "mean_absolute_difference_in_changes_between_members_as_percent_of_their_mean_size": 0.0}}}, {"quantity": "the mean surface stress, in N/m", "methods_and_checks": ["Single points, in VASP unless another code is named, on r²SCAN+rVV10 structures that the learned potential PET-MAD searched, at 0 K with static nuclei. One-shot HSE06 is HSE06's energy and levels on r²SCAN+rVV10's orbitals, without self-consistency. It hasn't been checked against measurements. A search with twice the effort, from another seed, found a lower form, by over 0.02 J/m², in 0 of 40 bare films that keep their phase. The largest gain was 0.00 J/m², or 0% of their mean surface energy. The records give the forms so found, but a film with no such start may have missed as much."], "members": [{"member": "at -2% biaxial strain", "r²SCAN+rVV10": 1.61}, {"member": "at its crystal's own lattice", "r²SCAN+rVV10": 1.12}, {"member": "at +2% biaxial strain", "r²SCAN+rVV10": 0.56}]}]}